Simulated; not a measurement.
{"formula": "La2MgCu2", "space_group": "P4/mbm", "property": "surface energy and work function", "of": {"face": "(1 1 0)", "termination": "half a plane of Mg, with La at 0.88 Å beneath it as cut"}, "method": {"name": "r²SCAN on a slab", "program": "dft", "known_error": "In our r²SCAN tests, work functions were 0.2 eV too low on average and up to 0.7 (37 faces of 16 crystals), and five elements' mean surface energies within 21% of measurement; compounds' are untested."}, "notes": ["The surface stress is rough: in our test on one face of a metal, it went from 0.8 to 1.9 N/m with the mesh and the thickness.", "The cut leaves half of one plane on each side, and a face that ends in a whole plane can have very different values.", "The cut breaks 18.3 La–Mg (3.53 Å), 9.2 La–Cu (3.05 Å) and 9.2 Mg–Cu (3.19 Å) bonds per nm², for the two new faces together.", "The slab is bare and stoichiometric. A learned potential (PET-OMat) chose its cut and starting positions, from which r²SCAN relaxed it. A reconstruction may have been missed, and no other thickness was tried."], "values": {"surface_energy_J_per_m2": 0.99, "work_function_eV": 3.18, "tensile_surface_stress_averaged_over_directions_N_per_m": 0.2, "outer_atoms_move_out_from_slab_middle_A": {"Mg": -0.35}}, "structure": {"cell": {"a": 7.984, "c": 3.87}, "sites": [["La", "4g", 0.1725, 0.6725, 0], ["Mg", "2b", 0, 0, 0.5], ["Cu", "4h", 0.3816, 0.8816, 0.5]], "relaxed_in": "r²SCAN", "starting_structure": "a measured one from the Crystallography Open Database", "slab": {"atoms": 30, "thickness_A": 16.9, "surface_cell": {"a": 3.87, "b": 11.29, "gamma": 90.0}}}, "ground_state": {"method": "r²SCAN", "program": "dft", "energy_above_hull_meV_per_atom": 0, "magnetic_order": "none"}, "notes_on_the_results": {"notes": ["Another cut of this face gives 1.03 J/m², as the mean of its two sides."]}, "run_times": {"this_property": ["The learned potential PET-OMat, first guess at the structure, which DFT may not use (10 atoms): 8 s on 4 vCPUs (Intel Xeon).", "The learned potential PET-OMat, screening and relaxations of candidate slabs, 3 runs (at most 112 atoms): from 32 s (1 face) to 2.1 min (10 faces) on 16 vCPUs, summing to 3.6 min.", "r²SCAN relaxation in a fixed cell, 5 runs (cell with vacuum): from 78 s (40 atoms, 20 k-points, 5 steps) to 1.7 min (40 atoms, 30 k-points, 5 steps) on 16 vCPUs (AMD EPYC), summing to 7.5 min.", "r²SCAN single point, 9 runs: from 22 s (10 atoms, 882 k-points) to 1.9 min (40 atoms, 56 k-points, cell with vacuum) on 16 vCPUs (AMD EPYC), summing to 8.8 min.", "Together these used 5.3 vCPU-hours.", "These runs were for 5 cuts of its faces together."]}}